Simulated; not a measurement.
{"formula": "LiMg2TcN4", "space_group": "Pmn2_1", "property": "refractive index and optical absorption", "method": {"name": "r²SCAN by independent particles, moved to HSE06's gap, without excitons, local fields, phonons or spin–orbit coupling", "program": "dft", "known_error": "In our tests on 54 crystals with direct gaps over 1.2 eV, it missed the refractive index measured below the gap by 3% on average, while Abbe numbers were about a quarter too high, and absorption near the edge was often only half the measured."}, "notes": ["The onsets share the error of HSE06's gap. In our tests on 150 semiconductors to which it gave 1 to 4 eV, HSE06 missed the measured gap by 0.3 eV on average, and was up to about 1 eV too narrow in ionic ones.", "Coordinates of k are in the reciprocal axes of the conventional cell.", "The remaining notes are on the crystal's structure and ground state.", "The gap in r²SCAN is typically 20 to 30% too narrow, by our tests."], "structure": {"cell": {"a": 6.761, "b": 5.672, "c": 5.216}, "sites": [["Li", "2a", 0, 0.158, 0], ["Mg", "4b", 0.2468, 0.3242, 0.4978], ["Tc", "2a", 0, 0.8261, 0.489], ["N", "2a", 0, 0.129, 0.5933], ["N", "2a", 0, 0.8184, 0.1459], ["N", "4b", 0.2206, 0.6778, 0.5984]], "relaxed_in": "r²SCAN", "starting_structure": "a calculated one from the Alexandria database"}, "values": {"refractive_index_at_long_wavelengths": 2.41, "electronic_permittivity": 5.81, "refractive_index_at_589_nm": 2.58, "birefringence_at_long_wavelengths": 0.007, "birefringence_at_589_nm": 0.005, "abbe_number": 10, "onset_of_direct_absorption_at_1_per_μm_eV": 3.26, "onset_above_band_gap_eV": 0.09, "onset_of_direct_absorption_at_10_per_μm_eV": 3.31, "direct_absorption_at_589_nm_per_μm": 0, "efficiency_of_an_ideal_solar_cell_0.5_μm_thick_by_direct_absorption_percent": 2.4}, "ground_state": {"method": "r²SCAN", "program": "dft", "energy_above_hull_meV_per_atom": 0, "magnetic_order": "none"}, "notes_on_the_results": {"notes": ["Every transition is moved up by 0.74 eV, which makes the least direct gap 3.26 eV, as in HSE06. The band gap in HSE06 is 3.18 eV, and without phonons nothing is absorbed between the two.", "The transition across r²SCAN's least direct gap, at a point near k = (0.5, 0.33, 0.43), is weak: its Kane energy 2|p|²/m is 0.26 eV, as a mean over polarisations (0.78 along a, 0.00 along b and 0.00 along c). The first transition at that point whose mean Kane energy is 1 eV or more lies 0.65 eV higher. But absorption is strong just above that gap, so the transition across the least direct gap doesn't describe the edge.", "Up to 10 eV, the mean ε₂, smoothed by 0.1 eV, has peaks of 8.8 at 4.1 eV, 7.6 at 6.5 eV and 7.1 at 7.6 eV.", "Sunlight (AM1.5G) offers 1.1 mA/cm² above the band gap of 3.18 eV, of which a film 500 nm thick on a mirror, with no reflection at its front, absorbs 0.9 by direct transitions. With only the radiative loss of a perfect absorber with that gap, a film's efficiency would be 2.4%."]}, "run_times": {"this_property": ["HSE06 single point with band energies (16 atoms, 54 k-points, bands at 8 k-points): 42 s on 16 vCPUs (Intel Xeon).", "r²SCAN single point with independent-particle optics (16 atoms, 96 k-points, 48-point k-mesh for the optics, 113 bands, k·p interpolation between the k-points): 74 s on 4 vCPUs (Intel Xeon).", "r²SCAN single point with independent-particle optics (16 atoms, 96 k-points, 1 k-point for the optics, 35 empty bands): 39 s on 4 vCPUs (Intel Xeon).", "Together these used 19 vCPU-minutes."]}}